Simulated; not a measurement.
{"material": "amorphous SiO₂/largely crystalline HfO₂ with an oxide layer of 75% Sr and 25% Ba", "family": "dipole layers between amorphous silica and largely crystalline hafnia", "design": {"dopant": "Ba", "codopant": "Sr", "share": 75}, "added_cations_1e14_per_cm2": {"Ba": 1.81, "Sr": 5.44}, "method": "Learned potentials made this structure. NEP89 quenched the two films, and PET-MAD relaxed them, and then, with every mass set to 25 u, melted the middle of the stack at 5000 K, held it at 3200 K for 4.5 ps, cooled it to 1400 K in 9 ps and then to 100 K, and relaxed it. r²SCAN at 500 eV (PAW, Γ point, dipole correction) then relaxed it for up to 12 steps, towards 0.12 eV/Å. Atoms tagged 0 stayed where the potentials put them, and those tagged 2 moved as one body. The undoped stacks' and crystalline oxides' values were calculated beforehand in the DFT code, with the same PAW files. A threshold shift is the vacuum step of a blank, which is the same stack with a layer of HfO₂, less this stack's.", "check_against_measurements": "This method missed its check: for six elements, differences between mean shifts were 0.32 V off, where 0.25 was allowed and predicting no change gives 0.44. That supports a large change's direction, and not its size. The other quantities are unchecked. No measured shift was compared for Ba. Measured with Sr alone, in other stacks: the most negative of five caps of unknown dose (Kirsch et al., Applied Physics Letters, 2008), whose shifts were 0.25 to 0.6 V in size (Sivasubramani et al., VLSI Symposium 2007).", "limits": "There is no silicon channel, gate metal or fixed charge, and the layer was put at the interface by hand. The potentials have no explicit long-range electrostatics. PET-MAD's energies favour large dipoles more than r²SCAN's do, so it probably exaggerates differences between layers. The slab's free faces can set its gap. The melt's height is fixed by an assumed volume for each oxide, which the added thickness mostly repeats.", "note": "This is one small glass. Its step scatters from glass to glass by 0.6 to 1.2 V, depending on the layer, so only the mean of many is a prediction. A state's shares are as the DFT code divides it among the atoms, and another division would give other shares.", "zero_of_the_shifts": "The blank only adds HfO₂ to HfO₂, which should shift nothing, yet its vacuum step lies 0.26 ± 0.05 V from that of the stack with no layer, for an unknown cause. So the zero of these shifts is unsure by about that much, and those from the blank were mostly more negative than the measured ones.", "threshold_shift_of_all_cells_V": {"mean": -1.08, "standard_error": 0.088, "cells": 127, "mean_from_the_stack_with_no_layer": -0.823}, "r2SCAN": {"vacuum_step_hafnia_less_silica_eV": -0.968, "slab_gap_eV": 4.234, "highest_filled_state_shares": {"O": 0.93, "Si": 0.0, "Hf": 0.02, "Sr": 0.03, "Ba": 0.02}, "lowest_empty_state_shares": {"O": 0.57, "Si": 0.04, "Hf": 0.03, "Sr": 0.17, "Ba": 0.19}, "threshold_shift_V": -0.134, "largest_force_left_eV_per_angstrom": 0.314, "dopants": {"Ba": {"effective_coordination_number": 4.99, "oxygen_bond_angstrom": 2.667, "share_of_its_oxygens_on_Si": 0.44, "share_of_its_oxygens_on_Hf": 0.67}, "Sr": {"effective_coordination_number": 4.97, "oxygen_bond_angstrom": 2.517, "share_of_its_oxygens_on_Si": 0.48, "share_of_its_oxygens_on_Hf": 0.57}}, "Si_O_Si_bridges": 44, "oxygens_on_one_Si": 9, "O_O_bonds": 0}, "structure_from_the_learned_potentials": {"cell_angstrom": [10.5, 10.5, 29.0], "elements": "O Si O Si O O Si Si O Si O Si O O O O Si O O O O Si Si O O O Si O O O O O Si O O O O Si O O O O Si O O Si Si Si O O O Si O O Si O O O O O O Si Si O O O O O Si Si Si Si O O O O O Hf O Hf O Hf O O O O Hf O O O Hf O O O Hf Hf O O O O O Hf O O O Hf O O O O O Hf Hf Hf Hf Hf Hf O O Hf O O O O Hf Hf O Hf O O Hf O Hf O O O O Hf Hf Hf O O O O O Sr O Sr Sr Ba O Sr Ba O O Sr O O O Sr", "tags": "1100011110000011101010000110011010101000100101000000110010011111111111001212111211112212122112111112212212221221121221222122121222221111221212111111111111111111", "positions_angstrom": [[9.812, 9.432, 11.435], [6.871, 1.896, 10.961], [5.775, 4.204, 5.378], [0.482, 7.724, 6.021], [7.397, 4.171, 7.388], [2.842, 3.796, 9.805], [5.51, 9.834, 10.975], [0.537, 8.294, 11.65], [6.673, 3.176, 11.959], [7.151, 4.893, 5.941], [1.87, 5.605, 8.256], [2.647, 4.184, 8.267], [4.549, 8.046, 6.279], [10.038, 4.964, 7.252], [7.032, 2.454, 9.472], [6.773, 5.187, 10.2], [6.414, 6.667, 9.638], [0.224, 9.252, 5.477], [7.794, 7.556, 9.347], [6.677, 8.81, 7.392], [5.505, 1.03, 11.166], [1.114, 0.074, 5.929], [10.056, 5.0, 5.621], [2.691, 8.866, 8.182], [0.391, 0.531, 7.297], [0.936, 4.577, 11.586], [2.483, 4.07, 11.348], [0.072, 7.45, 7.596], [1.223, 1.496, 5.148], [10.087, 5.743, 9.67], [0.355, 1.171, 12.145], [8.544, 4.627, 5.117], [2.574, 9.355, 9.749], [0.797, 4.043, 5.141], [2.529, 2.581, 12.002], [3.434, 2.932, 5.432], [6.745, 9.903, 9.859], [5.918, 7.465, 6.91], [4.088, 4.281, 7.531], [10.306, 6.548, 5.139], [2.783, 0.459, 13.241], [8.363, 1.619, 7.482], [0.286, 5.98, 8.277], [8.848, 4.603, 11.704], [2.669, 10.062, 5.982], [7.205, 4.716, 11.701], [9.507, 0.617, 8.105], [7.537, 9.067, 8.737], [5.611, 6.534, 8.202], [2.092, 7.518, 5.969], [8.942, 9.605, 8.209], [4.738, 3.371, 6.335], [8.182, 1.08, 11.583], [9.866, 1.039, 9.642], [7.131, 2.637, 7.872], [1.788, 3.089, 7.394], [10.106, 6.943, 11.881], [5.706, 2.26, 7.105], [6.842, 6.506, 5.973], [5.446, 10.012, 15.982], [4.072, 9.321, 10.378], [9.693, 0.575, 11.18], [5.516, 8.482, 15.463], [5.737, 7.511, 10.803], [3.39, 4.998, 12.246], [1.495, 8.236, 10.301], [5.762, 9.448, 12.512], [2.084, 0.277, 10.458], [2.01, 1.028, 11.962], [10.129, 5.435, 11.232], [1.808, 2.898, 5.757], [3.081, 8.616, 6.617], [1.731, 2.396, 19.506], [1.953, 8.93, 23.879], [8.897, 5.499, 20.204], [5.453, 8.928, 23.875], [9.351, 5.428, 15.557], [0.208, 6.232, 19.637], [4.496, 4.856, 15.748], [3.704, 2.53, 23.441], [2.061, 0.007, 20.264], [3.616, 1.345, 19.668], [6.893, 5.392, 17.786], [5.382, 5.62, 20.188], [3.706, 4.0, 22.05], [7.205, 3.998, 22.06], [5.622, 3.833, 17.53], [1.962, 6.487, 23.824], [1.693, 7.652, 19.797], [0.203, 4.003, 22.063], [7.202, 2.526, 23.446], [10.161, 8.362, 15.546], [8.977, 10.477, 20.267], [8.952, 6.486, 23.831], [3.544, 6.532, 19.819], [0.147, 1.048, 19.718], [6.957, 8.189, 18.957], [7.068, 0.288, 18.037], [1.978, 5.151, 20.219], [1.957, 3.678, 23.871], [7.207, 1.273, 21.86], [5.507, 9.481, 18.218], [3.711, 6.528, 21.865], [0.195, 1.277, 21.865], [0.513, 5.069, 17.994], [5.456, 5.117, 22.348], [0.201, 9.248, 22.066], [7.206, 6.526, 21.869], [5.423, 0.285, 20.094], [3.702, 9.248, 22.059], [8.951, 3.677, 23.879], [2.143, 9.178, 18.585], [2.124, 3.826, 18.152], [3.704, 7.779, 23.452], [3.548, 6.56, 16.259], [0.203, 7.781, 23.459], [8.953, 5.118, 22.355], [0.508, 10.339, 18.133], [5.454, 1.234, 23.811], [7.203, 7.778, 23.455], [3.702, 1.273, 21.86], [9.219, 2.25, 19.096], [7.205, 9.245, 22.061], [5.454, 6.484, 23.825], [0.14, 6.641, 16.317], [0.202, 2.53, 23.449], [6.506, 2.974, 19.104], [5.454, 10.362, 22.342], [0.205, 6.529, 21.874], [8.951, 8.929, 23.883], [1.952, 10.365, 22.348], [5.45, 3.676, 23.872], [7.148, 6.327, 19.522], [1.86, 6.011, 15.332], [9.886, 7.317, 18.192], [5.25, 7.713, 16.911], [1.951, 1.238, 23.816], [8.951, 10.366, 22.349], [7.4, 1.351, 19.667], [1.956, 5.119, 22.349], [4.082, 8.329, 19.227], [8.949, 1.235, 23.822], [3.976, 2.849, 18.348], [3.628, 0.071, 18.106], [4.157, 7.921, 14.696], [2.47, 3.906, 14.461], [6.593, 3.047, 16.062], [3.894, 7.344, 12.352], [8.86, 9.261, 17.437], [5.395, 1.192, 14.04], [6.902, 8.025, 14.832], [6.993, 5.576, 15.215], [9.255, 3.246, 16.789], [1.556, 8.431, 12.833], [2.189, 8.038, 16.954], [1.738, 9.438, 14.927], [1.568, 3.037, 16.485], [6.773, 5.718, 12.843], [3.46, 5.522, 18.05], [7.708, 7.991, 12.576]]}, "structure_after_r2SCAN": {"cell_angstrom": [10.5, 10.5, 29.0], "elements": "O Si O Si O O Si Si O Si O Si O O O O Si O O O O Si Si O O O Si O O O O O Si O O O O Si O O O O Si O O Si Si Si O O O Si O O Si O O O O O O Si Si O O O O O Si Si Si Si O O O O O Hf O Hf O Hf O O O O Hf O O O Hf O O O Hf Hf O O O O O Hf O O O Hf O O O O O Hf Hf Hf Hf Hf Hf O O Hf O O O O Hf Hf O Hf O O Hf O Hf O O O O Hf Hf Hf O O O O O Sr O Sr Sr Ba O Sr Ba O O Sr O O O Sr", "tags": "1100011110000011101010000110011010101000100101000000110010011111111111001212111211112212122112111112212212221221121221222122121222221111221212111111111111111111", "positions_angstrom": [[9.762, 9.428, 11.37], [6.768, 1.829, 10.973], [5.775, 4.204, 5.378], [0.482, 7.724, 6.021], [7.397, 4.171, 7.388], [2.78, 3.736, 9.783], [5.578, 9.553, 10.998], [0.463, 8.299, 11.645], [6.584, 3.171, 11.91], [7.151, 4.893, 5.941], [1.87, 5.605, 8.256], [2.647, 4.184, 8.267], [4.549, 8.046, 6.279], [10.038, 4.964, 7.252], [6.952, 2.402, 9.466], [6.685, 5.246, 10.21], [6.432, 6.72, 9.616], [0.224, 9.252, 5.477], [7.819, 7.539, 9.292], [6.677, 8.81, 7.392], [5.506, 0.848, 11.255], [1.114, 0.074, 5.929], [10.056, 5.0, 5.621], [2.691, 8.866, 8.182], [0.391, 0.531, 7.297], [0.866, 4.5, 11.615], [2.426, 3.996, 11.328], [0.072, 7.45, 7.596], [1.223, 1.496, 5.148], [10.094, 5.697, 9.667], [0.219, 1.201, 12.144], [8.544, 4.627, 5.117], [2.548, 9.323, 9.767], [0.797, 4.043, 5.141], [2.452, 2.486, 11.929], [3.434, 2.932, 5.432], [6.76, 9.899, 9.85], [5.918, 7.465, 6.91], [4.088, 4.281, 7.531], [10.306, 6.548, 5.139], [2.456, 0.492, 13.362], [8.363, 1.619, 7.482], [0.286, 5.98, 8.277], [8.764, 4.637, 11.713], [2.669, 10.062, 5.982], [7.115, 4.713, 11.69], [9.507, 0.617, 8.105], [7.537, 9.067, 8.737], [5.611, 6.534, 8.202], [2.092, 7.518, 5.969], [8.942, 9.605, 8.209], [4.738, 3.371, 6.335], [8.126, 1.088, 11.58], [9.842, 1.06, 9.632], [7.131, 2.637, 7.872], [1.788, 3.089, 7.394], [10.085, 6.917, 11.873], [5.706, 2.26, 7.105], [6.842, 6.506, 5.973], [4.243, 9.486, 15.765], [4.008, 9.335, 10.445], [9.598, 0.565, 11.15], [4.731, 7.988, 15.423], [5.719, 7.707, 10.67], [3.372, 4.915, 12.171], [1.504, 8.17, 10.346], [5.788, 9.25, 12.583], [1.959, 0.205, 10.485], [1.853, 0.973, 11.957], [10.085, 5.409, 11.236], [1.808, 2.898, 5.757], [3.081, 8.616, 6.617], [0.72, 1.866, 19.253], [0.929, 8.363, 23.64], [7.919, 5.032, 19.914], [4.43, 8.361, 23.636], [8.411, 5.263, 15.381], [-0.744, 5.726, 19.385], [3.604, 4.245, 15.61], [2.68, 1.963, 23.202], [1.017, -0.55, 20.022], [2.57, 0.794, 19.428], [5.926, 4.889, 17.59], [4.366, 5.034, 19.957], [2.682, 3.433, 21.811], [6.182, 3.432, 21.82], [4.712, 3.294, 17.348], [0.938, 5.92, 23.584], [0.75, 7.103, 19.697], [-0.821, 3.436, 21.823], [6.179, 1.959, 23.206], [9.427, 8.064, 15.157], [7.975, 9.93, 20.015], [7.929, 5.919, 23.591], [2.559, 5.983, 19.596], [-0.865, 0.514, 19.455], [5.982, 7.666, 18.809], [6.027, -0.267, 17.789], [0.973, 4.592, 19.961], [0.933, 3.111, 23.632], [6.184, 0.706, 21.62], [4.462, 8.945, 18.078], [2.688, 5.961, 21.626], [-0.828, 0.71, 21.625], [-0.434, 4.595, 17.733], [4.432, 4.55, 22.108], [-0.823, 8.681, 21.826], [6.182, 5.959, 21.629], [4.394, -0.262, 19.859], [2.678, 8.681, 21.819], [7.928, 3.11, 23.64], [1.06, 8.575, 18.389], [1.173, 3.319, 17.936], [2.681, 7.212, 23.212], [2.695, 6.006, 15.986], [-0.821, 7.214, 23.219], [7.93, 4.551, 22.116], [-0.474, 9.839, 17.862], [4.431, 0.667, 23.572], [6.18, 7.211, 23.216], [2.678, 0.706, 21.62], [8.199, 1.678, 18.783], [6.182, 8.678, 21.822], [4.431, 5.917, 23.585], [-0.624, 6.344, 16.018], [-0.822, 1.963, 23.21], [5.529, 2.441, 18.942], [4.431, 9.795, 22.103], [-0.818, 5.962, 21.634], [7.928, 8.362, 23.644], [0.928, 9.798, 22.109], [4.427, 3.109, 23.632], [6.12, 5.806, 19.354], [1.002, 5.455, 15.096], [9.3, 7.033, 17.926], [4.297, 7.207, 16.822], [0.928, 0.671, 23.576], [7.928, 9.798, 22.11], [6.403, 0.788, 19.421], [0.933, 4.552, 22.11], [3.054, 7.801, 19.066], [7.926, 0.668, 23.583], [3.007, 2.323, 18.14], [2.543, -0.489, 17.888], [3.748, 7.09, 14.456], [1.652, 3.304, 14.286], [5.795, 2.568, 15.909], [3.745, 7.221, 12.111], [7.842, 8.732, 17.196], [4.98, 0.861, 14.027], [6.308, 7.785, 15.187], [6.009, 5.172, 15.021], [8.374, 2.964, 16.581], [1.404, 8.497, 12.882], [1.369, 7.553, 16.662], [1.265, 9.46, 15.025], [0.627, 2.493, 16.27], [6.598, 5.722, 12.795], [2.473, 5.03, 17.801], [7.794, 7.818, 13.261]]}, "run_times": ["melt and quench of 2 cells with the learned potential PET-MAD, 64 runs (160 atoms): 2,636 to 7,212 s each on 4 vCPUs (AMD EPYC, Intel Xeon).", "r²SCAN relaxation, 127 runs (160 atoms): 93 to 1,221 s each on 16 vCPUs (AMD EPYC, Intel Xeon).", "HSE06 single point, 4 runs (160 atoms): 686 to 1,504 s each on 16 vCPUs (AMD EPYC, Intel Xeon)."]}